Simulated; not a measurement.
{"formula": "Ca2YAgS4", "space_group": "P2/m", "property": "infrared spectrum", "method": {"name": "r²SCAN, from the harmonic vibrations at Γ and the Born charges", "program": "dft", "known_error": "In our tests of r²SCAN on 200 measured infrared and Raman lines of 41 crystals, half of the frequencies were within 1.6% and nine in ten within 7%, soft ones worst, but no intensity was compared with a measurement."}, "notes": ["By symmetry, the optical modes are 4Ag + 2Bg, seen in Raman spectra alone; and 5Au + 10Bu, seen in infrared spectra alone.", "Only a few kinds of bond are examined in naming a mode's motion, so it may also stretch others.", "The lines are at their harmonic, transverse frequencies. Stability away from Γ wasn't calculated. Intensities are areas, averaged over directions and for a mole of the formula as it's written. A relative one has the largest as 100, and is null where symmetry forbids the line. Brackets give the direction of the field that is absorbed. Only the main shares of the kinetic energy are given.", "The remaining notes are on the crystal's structure and ground state.", "r²SCAN puts Cu's and Ag's filled d levels too high, so such a compound's gap is typically 0.6 to 1.1 eV too narrow, and can close."], "values": {"infrared_active_lines": 15, "strongest_line_cm-1": 215, "its_intensity_km_per_mol": 1102, "total_intensity_km_per_mol": 3801, "highest_polar_longitudinal_frequency_cm-1": 344, "lines": [{"frequency_cm-1": 21, "symmetry": "Au (∥ b)", "relative_intensity": 1, "raman_active": false, "kinetic_energy": "Ag 72%"}, {"frequency_cm-1": 40, "symmetry": "Bu (⊥ b)", "relative_intensity": 1, "raman_active": false, "kinetic_energy": "Ag 70%"}, {"frequency_cm-1": 46, "symmetry": "Bu (⊥ b)", "relative_intensity": 0, "raman_active": false, "kinetic_energy": "Ag 71%"}, {"frequency_cm-1": 97, "symmetry": "Bu (⊥ b)", "relative_intensity": 3, "raman_active": false, "kinetic_energy": "Ca 49%, Y 25%, S 24%"}, {"frequency_cm-1": 116, "symmetry": "Au (∥ b)", "relative_intensity": 10, "raman_active": false, "kinetic_energy": "Y 42%, S 31%, Ca 26%"}, {"frequency_cm-1": 138, "symmetry": "Au (∥ b)", "relative_intensity": 0, "raman_active": false, "kinetic_energy": "Ca 72%, Y 15%"}, {"frequency_cm-1": 151, "symmetry": "Bu (⊥ b)", "relative_intensity": 30, "raman_active": false, "kinetic_energy": "Ca 48%, S 31%, Y 21%"}, {"frequency_cm-1": 168, "symmetry": "Bg", "relative_intensity": null, "raman_active": true, "kinetic_energy": "S 100%"}, {"frequency_cm-1": 175, "symmetry": "Bu (⊥ b)", "relative_intensity": 23, "raman_active": false, "kinetic_energy": "Ca 38%, S 37%, Y 24%"}, {"frequency_cm-1": 176, "symmetry": "Ag", "relative_intensity": null, "raman_active": true, "kinetic_energy": "S 100%"}, {"frequency_cm-1": 211, "symmetry": "Bu (⊥ b)", "relative_intensity": 62, "raman_active": false, "kinetic_energy": "Ca 46%, S 32%, Y 21%", "motion": "stretches Ca–S"}, {"frequency_cm-1": 214, "symmetry": "Ag", "relative_intensity": null, "raman_active": true, "kinetic_energy": "S 100%", "motion": "stretches Y–S and Ca–S"}, {"frequency_cm-1": 215, "symmetry": "Au (∥ b)", "relative_intensity": 100, "raman_active": false, "kinetic_energy": "S 49%, Ca 47%", "motion": "stretches Ca–S"}, {"frequency_cm-1": 218, "symmetry": "Bg", "relative_intensity": null, "raman_active": true, "kinetic_energy": "S 100%", "motion": "stretches Y–S and Ca–S"}, {"frequency_cm-1": 225, "symmetry": "Bu (⊥ b)", "relative_intensity": 64, "raman_active": false, "kinetic_energy": "S 67%, Ca 26%", "motion": "stretches Ca–S and Y–S"}, {"frequency_cm-1": 231, "symmetry": "Au (∥ b)", "relative_intensity": 4, "raman_active": false, "kinetic_energy": "S 66%, Ca 30%", "motion": "stretches Ca–S"}, {"frequency_cm-1": 247, "symmetry": "Bu (⊥ b)", "relative_intensity": 16, "raman_active": false, "kinetic_energy": "S 53%, Ca 35%", "motion": "stretches Ca–S"}, {"frequency_cm-1": 256, "symmetry": "Bu (⊥ b)", "relative_intensity": 21, "raman_active": false, "kinetic_energy": "Ca 45%, S 42%", "motion": "stretches Ca–S and Y–S"}, {"frequency_cm-1": 260, "symmetry": "Ag", "relative_intensity": null, "raman_active": true, "kinetic_energy": "S 100%"}, {"frequency_cm-1": 284, "symmetry": "Bu (⊥ b)", "relative_intensity": 9, "raman_active": false, "kinetic_energy": "Ca 61%, S 31%", "motion": "stretches Ca–S"}, {"frequency_cm-1": 296, "symmetry": "Ag", "relative_intensity": null, "raman_active": true, "kinetic_energy": "S 100%", "motion": "stretches Y–S and Ca–S"}]}, "structure": {"cell": {"a": 6.87, "b": 4.003, "c": 6.863, "beta": 109.38}, "sites": [["Ag", "1a", 0, 0, 0], ["Ca", "1e", 0.5, 0.5, 0], ["Ca", "1g", 0.5, 0, 0.5], ["Y", "1f", 0, 0.5, 0.5], ["S", "2m", 0.2446, 0, 0.7402], ["S", "2n", 0.2463, 0.5, 0.2568]], "relaxed_in": "r²SCAN", "starting_structure": "a calculated one from the Alexandria database"}, "ground_state": {"method": "r²SCAN", "program": "dft", "energy_above_hull_meV_per_atom": 47, "magnetic_order": "none"}, "notes_on_the_results": {"notes": ["The Born charges, as means over directions and each element's atoms, are 1.30 for Ag, 2.46 for Ca, 3.82 for Y and −2.51 for S. A line's dipole needn't follow from the mean Born charges, since their principal values run from 1.84 to 2.86 for Ca and from −3.15 to −1.99 for S."]}, "run_times": {"this_property": ["r²SCAN DFPT Γ-point phonons, permittivity and Born charges with their ground state (8 atoms, 80 k-points, further k-points of its own for the field's response): 30 s on 16 vCPUs (Intel Xeon).", "r²SCAN DFPT Γ-point phonons with their ground state (8 atoms, 336 k-points): 53 s on 16 vCPUs (AMD EPYC).", "Together these used 22 vCPU-minutes."]}}